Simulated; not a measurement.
{"formula": "Fe2Cr(PO4)3", "space_group": "R-3c", "property": "Bader charges", "method": {"name": "r²SCAN+U (U = 2.5 eV on Fe and 1 eV on Cr), with Bader's analysis of the density", "program": "our DFT code", "known_error": "In our tests on over 100 crystals, our DFT code's and VASP's mean charges of an element differed by 0.01 e in the median, and by about 0.3 e at most, in perchlorates, where our DFT code's match a calculation with all the electrons."}, "notes": ["A Bader charge is not an oxidation state: in a salt it's usually smaller, and in an alloy it also counts how the atoms share the space.", "Our own script averages the atoms' charges, and gives any maximum of the density on a bond between two like atoms of a non-metal or metalloid to those atoms.", "The remaining notes are on the crystal's structure and ground state.", "In our tests on oxides, the gap in r²SCAN with a U missed measured ones by 0.5 eV on average, and was about as often too wide as too narrow.", "r²SCAN+U can choose the wrong magnetic order, or give one to a crystal that really has none."], "values": {"mean_charges_e": {"Fe": 2.04, "Cr": 2.0, "P": 3.9, "O": -1.48}, "mean_basin_volumes_Å3": {"Fe": 7.5, "Cr": 8.8, "P": 2.8, "O": 14.7}}, "structure": {"cell": {"a": 8.548, "c": 20.001}, "sites": [["Fe", "12c", 0, 0, 0.1464], ["Cr", "6b", 0, 0, 0], ["P", "18e", 0.2999, 0, 0.25], ["O", "36f", 0.0076, 0.1748, 0.9289], ["O", "36f", 0.0128, 0.2067, 0.3122]], "relaxed_in": "r²SCAN+U (U = 2.5 eV on Fe and 1 eV on Cr)", "starting_structure": "a calculated one from the Materials Project"}, "ground_state": {"method": "r²SCAN+U", "program": "our DFT code", "energy_above_hull_meV_per_atom": 42, "magnetic_order": "antiferromagnetic"}, "run_times": {"this_property": ["Our DFT code, r²SCAN+U single point with Bader charges (36 atoms, 98 k-points, spin-polarised): 49 s on 16 vCPUs (AMD EPYC)."]}}